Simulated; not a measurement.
{"formula": "Ba2Pt2Au", "space_group": "C2/c", "property": "orbital make-up of the electronic states", "method": {"name": "r²SCAN, with Löwdin's projections of the states", "program": "our DFT code", "known_error": "In our tests on 61 crystals, our DFT code and VASP agreed within 0.05 eV on a centre and 1 point on a share nine times in ten, but another choice of orbitals often changes a share by 10 to 60% of itself, and typically moves a centre by 0.1 eV, or by 0.3 for an early metal's d and 0.7 for a metal's p."}, "notes": ["Our DFT code projects the states on free atoms' orbitals, made orthogonal by Löwdin's method, and our own script averages over energy, so counts and shares are approximate.", "A shell's centre is the mean energy of the middle 80% of its filled states, over all its element's atoms, and its marks are the means around their 10% and 90% points. Its count includes its share of the bonds, so a formally empty shell has one too.", "Energies are from the Fermi level, and states are counted down to −12 eV, or −17 for Ba 5p. A shell may have gaps between its marks, so its centre is a mean and needn't be a level. Weight in a distant band can pull a mark far out, and the centre too.", "Densities of states are of both spins, and are converged to about 5%, except beside narrow peaks and in dips. Those at the Fermi level are averaged over about 0.1 eV, so beside a steep edge they take in its tail.", "The rest of the states lies in shells that aren't named, such as most elements' outer s, or in no orbital, as between the atoms. Most metals' empty p shells aren't projected on, so their neighbours' counts and shares take in part of that weight.", "The empty d shell of Ba is projected on for the shares, and not for the counts.", "The d shell of Ba is wide enough to take in part of the neighbours' states, so its weight at the Fermi level can be too high.", "These states are calculated without spin–orbit coupling, which would split Au 5d, Ba 5p and Pt 5d."], "structure": {"cell": {"a": 9.998, "b": 5.988, "c": 8.942, "beta": 103.77}, "sites": [["Ba", "8f", 0.1503, 0.1418, 0.1535], ["Pt", "8f", 0.132, 0.3649, 0.5055], ["Au", "4e", 0, 0.6468, 0.25]], "relaxed_in": "r²SCAN", "starting_structure": "a calculated one from the Alexandria database"}, "values": {"filled_shells": {"Ba 5p": {"electrons_per_atom": 6.0, "centre_eV": -13.9, "lower_mark_eV": -14.4, "upper_mark_eV": -13.2}, "Pt 5d": {"electrons_per_atom": 9.4, "centre_eV": -2.78, "lower_mark_eV": -4.4, "upper_mark_eV": -1.6}, "Au 5d": {"electrons_per_atom": 9.8, "centre_eV": -4.57, "lower_mark_eV": -5.3, "upper_mark_eV": -2.7}}, "states_at_the_fermi_level_per_eV_per_atom": 0.29, "mean_states_per_eV_per_atom_in_ranges_from_the_fermi_level": {"−1.5 to 0 eV": 0.34, "−0.3 to 0 eV": 0.17, "0 to 0.3 eV": 0.45, "0 to 1.5 eV": 0.58}, "shares_at_the_fermi_level_percent": {"Ba 5d": 39, "Pt 5d": 19, "Au 5d": 4, "the rest": 38}, "states_at_the_fermi_level_per_eV_per_atom_of_its_element": {"Ba 5d": 0.28, "Pt 5d": 0.14, "Au 5d": 0.051}}, "ground_state": {"method": "r²SCAN", "program": "our DFT code", "energy_above_hull_meV_per_atom": 57, "magnetic_order": "none"}, "notes_on_the_results": {"notes": ["Within 1.5 eV of the Fermi level the density of states, per eV and atom and averaged over about 0.1 eV, is highest (0.74) at the lower end of that range. Within 1.5 eV of the Fermi level it is lowest (0.15) at −0.20 eV."]}, "run_times": {"this_property": ["Our DFT code, r²SCAN single point with density of states, 2 runs (10 atoms, 196 k-points, 1,352-point k-mesh for the density of states): 73 to 85 s each on 16 vCPUs (Intel Xeon).", "Of these, the runs added for the analysis of the shells (methods run: r²SCAN) used 19 vCPU-minutes.", "Of these, the runs added for the analysis of the Fermi level (methods run: r²SCAN) used 23 vCPU-minutes.", "A calculation may also rest on runs that weren't added for it."]}}